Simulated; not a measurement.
{"formula": "SrGa2O4", "space_group": "P2_1/c", "property": "point defect", "of": {"defect": "Si on Ga's site", "site": ["Ga", "4e", 0.2585, 0.6142, 0.9296]}, "method": {"name": "r²SCAN supercell at one k-point, searched from several starting structures in PBEsol, corrected for its size, and set against HSE06's band edges, with the energies of the states that are stable or nearly so from a larger supercell of 224 atoms", "program": "VASP 6.6.1, with our DFT code for the band edges and the permittivity, and pydefect 0.10.1 for the correction", "known_error": "Twenty donors' levels were 0.15 eV from measured ones on average, but the seven deeper than 0.1 eV were 0.4 off and the worst 1.4; formation energies were 0.5 eV off for Schottky and Frenkel pairs, nearly all in halides, and a like calculation of neutral oxygen vacancies was 0.8 eV off; those tests had no larger supercell."}, "notes": ["Only the nearest neighbours are listed, so longer bonds may be left out. An element's sites are numbered in the order in which the structure lists them. HSE06 often makes so wide a gap too narrow, by a few tenths of an eV or, in the widest, by over 2 eV, so levels may lie further from one edge or both than is given, and one just inside the true gap may be missed. The edges' error also passes into the formation energies of charged states, and of those with a shallow or localised carrier.", "The remaining notes are on the crystal's structure and ground state.", "The gap in r²SCAN is typically 20 to 30% too narrow, by our tests."], "caution": "Some of these results are doubtful; see the notes after them.", "structure": {"cell": {"a": 8.119, "b": 10.752, "c": 12.002, "beta": 131.05}, "sites": [["Sr", "4e", 0.2035, 0.1532, 0.1994], ["Sr", "4e", 0.2208, 0.6089, 0.2256], ["Ga", "4e", 0.1683, 0.1144, 0.905], ["Ga", "4e", 0.2585, 0.6142, 0.9296], ["Ga", "4e", 0.3486, 0.1371, 0.5677], ["Ga", "4e", 0.4025, 0.6348, 0.593], ["O", "4e", 0.0829, 0.5353, 0.7498], ["O", "4e", 0.1056, 0.2413, 0.4542], ["O", "4e", 0.1852, 0.7164, 0.4163], ["O", "4e", 0.2449, 0.5197, 0.0524], ["O", "4e", 0.3165, 0.0266, 0.0794], ["O", "4e", 0.3144, 0.1165, 0.8355], ["O", "4e", 0.4524, 0.135, 0.472], ["O", "4e", 0.4637, 0.7176, 0.7516]], "relaxed_in": "r²SCAN", "starting_structure": "a calculated one from the Materials Project"}, "values": {"host_band_gap_eV": 4.53, "stable_charges": [1, 0], "further_charges_may_be_stable": true, "transition_levels": [{"charges": "+1/0", "above_valence_band_eV": null, "below_conduction_band_eV": null}], "formation_energy_with_fermi_level_at_valence_band_top_eV": {"+1": -2.9, "0": null, "-1": 6.22}, "formation_energy_with_fermi_level_in_mid_gap_eV": -0.63, "growth_for_these_energies": {"favours_the_defect": "most", "chemical_potentials_from_elements_at_0_K_eV": {"Si": -3.01, "Ga": 0.0}, "in_equilibrium_with": ["solid GaO from our own calculations", "solid Sr₂Ga₂SiO₇ (structure by analogy)"]}, "unpaired_electrons": {"+1": 0, "0": 1}}, "ground_state": {"method": "r²SCAN", "program": "our DFT code", "energy_above_hull_meV_per_atom": 0, "magnetic_order": "none"}, "notes_on_the_results": {"notes": ["Charges from +1 to −1 were calculated, in a supercell of 112 atoms whose images lie 12.0 Å apart. There, at one mean-value k-point, away from Γ, VASP relaxed 46 defect structures with PBEsol, and then, with r²SCAN, the best at each charge that the defect held. A relaxation stops, often at its first step in the second functional, once it is predicted to gain under 4 meV more in the first or 8 meV in the second, and that gain is counted. One that runs out of steps may have up to 50 meV left. The size correction (after Kumagai and Oba) uses a static permittivity of 8.9 to 13.2 by axis. Each of three sites of Ga had its own search through the charges. The numbers here are for the site Ga2, on which the defect costs least in r²SCAN, to within 0.05 eV, at a charge of 0. Of the four sites that Ga has, only three were calculated.", "Aligned by the mean electrostatic potential, HSE06's valence-band top lies 0.80 eV below r²SCAN's, and its conduction-band bottom 0.33 eV above r²SCAN's, whose gap is 3.39 eV with the supercell's settings. Unless it is said below, a deep level stays put while those edges move, so its depth changes by that edge's shift.", "With r²SCAN, VASP also relaxed the states that are stable or nearly so in a larger supercell, of 224 atoms whose images lie 16.1 Å apart, and corrected them likewise. That changed their energies by −0.01 eV at +1, −0.02 eV at 0 with the electron trapped and +0.01 eV at −1. The results include those changes, while the structures, the relaxation that follows a capture and any other state's energy are the first cell's. Counting from the valence-band top, the first cell alone gave (+1/0) at 4.38 eV. Not all of that is settled.", "It isn't known whether the defect can turn negative.", "At a charge of +1, it has 4 O at 1.62 to 1.66 Å, where Ga had 4 O at 1.82 to 1.89 Å. At a charge of 0 the defect has the localised electron. 40% of its orbital is on one Ga, with 41% in all on three O nearby. The Ga's 4 bonds to O, of 1.82 to 1.91 Å, lengthen by between 0.09 and 0.32 Å. The Ga moves 0.30 Å relative to those neighbours.", "At a charge of −1 it or the atoms near it can rearrange, but the best such structure that was found misses being stable by 0.22 eV where it comes nearest: it has 4 O at 1.62 to 1.67 Å, where Ga had 4 O at 1.82 to 1.89 Å, and lies 0.3 Å off the site, and one O atom has moved 1.1 Å off its site.", "The following capture's numbers are only for information, and aren't settled, since the energy of one of its two charges isn't. At a charge of 0 the defect can capture a hole from the valence-band top, which frees 4.36 eV. The atoms then move, by 5.3 amu^½ Å in mass-weighted distance, and give 1.95 eV to phonons, so the emission peaks at 2.41 eV. Of that relaxation, 0.35 eV is the correction for the cell's size, mostly for the ions' polarisation beyond it. The motion and its forces are only those within the cell. By the forces that set off that motion, the phonons' mean energy is 49 meV, and so the Huang–Rhys factor is 40. That makes the band 0.73 eV wide at half its height in the cold, and 0.85 eV at 300 K. The two states' parabolas cross 0.75 eV up, which is the classical barrier to capture without light. Any error in HSE06's gap passes into these energies.", "At a charge of −1 the extra electrons spread widely from each of the search's usual starting structures that settled in PBEsol, whose conduction band lies too low. So four distorted starting structures were relaxed again at a k-point where that band lies 0.63 eV higher. The lowest structure that kept those electrons localised was relaxed in r²SCAN at the usual k-point, and kept them there too.", "The levels on the other sites are only for information, and are from r²SCAN's energies in the first supercell, counted from HSE06's valence-band top. On Ga3 it costs 0.11 eV less in mid-gap, and has (+1/0) shallow, about 0.041 eV from the conduction-band bottom by a hydrogen-like model. On Ga4 it costs 0.19 eV more in mid-gap, and has (+1/0) shallow, about 0.041 eV from the conduction-band bottom by a hydrogen-like model.", "At a charge of 0 the electron is loosely trapped. In our tests such ones came out up to 1.1 eV deeper than in HSE06, so that charge's energy and levels aren't settled.", "These numbers aren't settled, and are only for information. With the Fermi level at the valence-band top, the formation energy came out at 1.47 eV at a charge of 0. A localised carrier's energy is from an orbital of the distorted cell without it, and moves with its band edge from r²SCAN to HSE06. Counted from the valence-band top, the runs put the level (+1/0) at 4.36 eV.", "O₂ is taken as no richer than at 1000 K and 1 bar, and all else is at 0 K. With the Fermi level less than 2.90 eV above the valence-band top its energy is below zero, so it would form until it had pushed the Fermi level back."]}, "run_times": {"this_property": ["Our DFT code, r²SCAN single point (56 atoms, 16 k-points): 11 s on 16 vCPUs (AMD EPYC).", "Our DFT code, HSE06 single point with band energies (56 atoms, 8 k-points, bands at 5 k-points): 5.8 min on 32 vCPUs (AMD EPYC).", "Our DFT code, r²SCAN single point with band energies (56 atoms, 36 k-points, bands at 4 k-points): 20 s on 16 vCPUs (AMD EPYC).", "Our DFT code, r²SCAN DFPT Γ-point phonons, permittivity and Born charges with their ground state (56 atoms, 16 k-points, further k-points of its own for the field's response): 9.4 min on 16 vCPUs (AMD EPYC).", "pydefect, finite-size charge corrections, 51 runs: 2 to 4 s each on 4 vCPUs, summing to 2.3 min.", "Its runs, timed or not, include those on the perfect crystal, and any on an element, but not those behind its hull of competing phases."]}}